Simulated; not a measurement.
{"title": "Re dissolved in HfC", "series": ["Guests in HfC, between the sites", "Guests in HfC, on the Hf site", "Re in conducting carbides, between the sites", "Re in conducting carbides, on a metal's site"], "method": "Plane-wave PAW DFT in our DFT code, in a neutral periodic cell of the ideal crystal, of fixed size, at 0 K, with no zero-point energy or spin–orbit coupling. The learned potentials PET-MAD-S 1.6 and PET-OMat-S 1.0 proposed starting structures, and give none of the values. r²SCAN relaxed them with quicker settings: a 2×2×2 k-mesh, a smearing of 0.2 eV, coarser grids, larger cores for a host's late metals, and plane waves that fade out around 390 eV. r²SCAN's energies are single points at those structures, on a 5×5×5 mesh (interpolated from a coarser one) with that cutoff at 450 eV and a search for lower electronic and magnetic states, and are extrapolated from a smearing of 0.1 eV to none. PBEsol, RPBE and optB86b-vdW gave single points on the coarse mesh, with spin only where r²SCAN has moments and with those structures stretched to each one's own lattice, and take r²SCAN's correction for the mesh.", "definitions": "A solution energy is that of putting one guest atom in the crystal, and is positive where that costs energy. The guest comes from hexagonal close-packed Re. A removed host atom goes to a reservoir at either of two limits. Each is where the host meets that pure element (hexagonal close-packed Hf; diamond) or, if that comes first, where the other element's vacancies cost nothing. Each method has its own limits, which are named as in r²SCAN. These are outer bounds, which ignore antisites, the host's other compounds and any that the guest would form. A relaxation volume is by how much the defect would swell a free crystal, from the cell's pressure. The strain energy is roughly what that swelling would take off the solution energy, and hasn't been taken off. A route's highest saddle includes the making of any vacancy, and so is its activation energy in equilibrium, along its easiest direction. Routes and sites that aren't listed aren't compared, and may be lower.", "known_errors": "These solution energies haven't been checked against measurements. Interstitials' barriers in compounds haven't been checked against measurements. In compounds, activation energies were on average 51% off the measured ones, and 9 of 10 were too high. That misses our mark for the values. In tests, a final mesh 1.6 times as dense moved 9 solution energies by 0.03 eV on average (0.9% of their size, and 0.06 eV at most). Cells of twice the size moved 15 solution energies by 0.05 eV on average (1.4% of their size, and 0.19 eV at most). VASP in our DFT code's place moved 9 solution energies by 0.01 eV on average (0.3% of their size, and 0.03 eV at most).", "doubts": ["Some of these results are doubtful; see the notes after them."], "host": {"name": "HfC", "structure": "rock salt", "space_group": "Fm-3m (225)", "r²SCAN lattice constants, Å": [4.641, 4.641, 4.641], "r²SCAN bulk modulus, GPa": 245, "supercell": "128 sites, at least 13.13 Å from their images", "formation energy, eV per atom": {"r²SCAN": -1.14, "PBEsol": -1.0, "RPBE": -0.97, "optB86b-vdW": -1.05}, "r²SCAN mean Bader charges, e": {"Hf": 2.07, "C": -2.07}, "r²SCAN chemical potentials, in eV from the pure elements'": {"Hf-rich (where C vacancies cost nothing)": {"Hf": -0.84, "C": -1.44}, "C-rich": {"Hf": -2.28, "C": 0.0}}}, "sites": {"on the Hf site": {"solution energy, eV": {"against pure Hf": {"r²SCAN": 3.36, "PBEsol": 3.02, "RPBE": 3.1, "optB86b-vdW": 3.13}, "Hf-rich (where C vacancies cost nothing)": {"r²SCAN": 2.53, "PBEsol": 2.23, "RPBE": 2.27, "optB86b-vdW": 2.45}, "C-rich": {"r²SCAN": 1.08, "PBEsol": 1.01, "RPBE": 1.15, "optB86b-vdW": 1.03}}, "agreement": "r²SCAN, PBEsol, RPBE and optB86b-vdW put its value against pure Hf from 3.02 to 3.36 eV, a spread of 10% of r²SCAN's value.", "in r²SCAN": {"guest's nearest atoms' distances, Å": {"C": [2.24, 2.24, 2.25, 2.25, 2.25, 2.26]}, "guest's Bader charge, e": 1.32, "guest's Bader volume, Å³": 13.6, "guest's moment, μB": 0.0, "relaxation volume, Å³": -7.0, "those distances in the perfect crystal, Å": {"C": [2.32, 2.32, 2.32, 2.32, 2.32, 2.32]}, "guest's distance from the site, Å": 0.01, "largest move of a host atom, Å": 0.07, "strain energy of the fixed cell, eV": 0.02, "atoms around the guest (x y z from it, Å)": "C -2.24 0.00 0.00; C 0.00 -2.24 0.00; C 0.00 0.00 -2.25; C 0.00 0.00 2.25; C 0.00 2.25 0.00; C 2.26 0.00 0.00; Hf -2.31 -2.31 0.00; Hf -2.31 0.00 -2.31; Hf -2.31 0.00 2.31; Hf 0.00 -2.31 -2.31; Hf 0.00 -2.31 2.31; Hf -2.31 2.32 0.00; Hf 2.32 -2.31 0.00; Hf 0.00 2.32 -2.31; Hf 2.32 0.00 -2.31; Hf 0.00 2.32 2.31; Hf 2.32 0.00 2.31; Hf 2.32 2.32 0.00"}}, "added, as an interstitial": {"solution energy, eV": {"r²SCAN": 10.04, "PBEsol": 10.14, "RPBE": 9.61, "optB86b-vdW": 10.01}, "agreement": "r²SCAN, PBEsol, RPBE and optB86b-vdW put it from 9.61 to 10.14 eV, a spread of 5% of r²SCAN's value.", "in r²SCAN": {"form": "The guest lies off the sites, 1.18 Å from the nearest. Empty or shared site: Hf (1.2 Å from the guest). An atom of Hf (2.3 Å from the guest) lies off the sites, 2.08 Å from an atom of C.", "guest's nearest atoms' distances, Å": {"C": [1.95, 1.95, 1.95], "Hf": [2.25]}, "guest's Bader charge, e": 0.49, "guest's Bader volume, Å³": 13.9, "guest's moment, μB": 0.0, "relaxation volume, Å³": 27.5, "atoms around the guest (x y z from it, Å)": "C -0.62 -1.74 -0.62; C 1.74 0.62 -0.62; C -0.62 0.62 1.74; Hf -1.30 1.31 -1.30; Hf 1.81 -1.80 -0.69; Hf -0.69 -1.80 1.81; Hf 1.81 0.69 1.81; C 1.71 -1.71 1.71; C -3.20 0.70 -0.69; C -0.69 0.70 -3.20; C -0.69 3.20 -0.69; Hf 1.62 0.68 -3.02; Hf -0.68 -1.61 -3.02; Hf -3.02 -1.61 -0.68; Hf -3.02 0.68 1.62; Hf 1.62 3.03 -0.68; Hf -0.68 3.03 1.62", "strain energy of the fixed cell, eV": 0.36}}}, "compared": {"Hf-rich (where C vacancies cost nothing)": {"lowest of these sites": {"r²SCAN": "Hf site", "PBEsol": "Hf site", "RPBE": "Hf site", "optB86b-vdW": "Hf site"}, "each route's highest saddle over the guest on its lowest site, eV": {"as an interstitial": {"r²SCAN": 8.07, "PBEsol": 8.4, "RPBE": 7.88, "optB86b-vdW": 8.1}, "by Hf vacancies": {"r²SCAN": 12.61, "PBEsol": 12.44, "RPBE": 11.41, "optB86b-vdW": 12.52}}, "lowest of these routes": {"r²SCAN": "as an interstitial", "PBEsol": "as an interstitial", "RPBE": "as an interstitial", "optB86b-vdW": "as an interstitial"}}, "C-rich": {"lowest of these sites": {"r²SCAN": "Hf site", "PBEsol": "Hf site", "RPBE": "Hf site", "optB86b-vdW": "Hf site"}, "each route's highest saddle over the guest on its lowest site, eV": {"as an interstitial": {"r²SCAN": 9.52, "PBEsol": 9.61, "RPBE": 9.0, "optB86b-vdW": 9.52}, "by Hf vacancies": {"r²SCAN": 11.17, "PBEsol": 11.23, "RPBE": 10.29, "optB86b-vdW": 11.1}}, "lowest of these routes": {"r²SCAN": "as an interstitial", "PBEsol": "as an interstitial", "RPBE": "as an interstitial", "optB86b-vdW": "as an interstitial"}}}, "notes_on_the_results": {"doubts": ["The route by Hf vacancies has doubts, which its own record lists."]}, "run_times": ["r²SCAN relaxation of the perfect supercell, in our DFT code (128 atoms): 133 s on 16 vCPUs (AMD EPYC).", "r²SCAN single points at the full cutoff, on the fine mesh with a search for lower electronic states, and on the coarse mesh, in our DFT code (128 atoms): 469 s on 32 vCPUs (AMD EPYC).", "single points in PBEsol, RPBE, optB86b-vdW, in our DFT code (128 atoms): 237 s on 8 vCPUs (AMD EPYC).", "relaxations of a reference crystal or molecule in each functional, in our DFT code, 8 runs (2 to 8 atoms): 5 to 24 s each on 8 vCPUs (AMD EPYC).", "a search for single sites' forms with the learned potential PET-OMat-S 1.0, which only proposes structures (128 atoms): 67 s on 4 vCPUs (Intel Xeon).", "r²SCAN relaxations of one site, in our DFT code (128 atoms): 433 s on 8 vCPUs (AMD EPYC 9755).", "r²SCAN single points at the full cutoff, on the fine mesh with a search for lower electronic states, and on the coarse mesh, in our DFT code, 4 runs (128 to 129 atoms): 44 to 66 s each on one H100.", "single points in PBEsol, RPBE, optB86b-vdW, in our DFT code, 2 runs (128 to 129 atoms): 16 to 23 s each on one H100.", "a search for forms and paths with the learned potential PET-OMat-S 1.0, which only proposes structures (129 atoms): 716 s on 8 vCPUs (Intel Xeon).", "a stretch of the search for the lowest path, which is many r²SCAN relaxations and elastic bands, in our DFT code (129 atoms): 289 s on one H100."]}